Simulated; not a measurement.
{"formula": "CuSb2F12", "space_group": "P-1", "property": "one free layer's structure and bands, and the energy to peel it off the crystal", "method": {"name": "r²SCAN+rVV10, with HSE06 for the gap that is marked so", "program": "dft", "known_error": "Layers with moments or a Hubbard U are all but untested against measurement, and in our tests of r²SCAN+rVV10 on others its exfoliation energies lay within the wide scatter of measurements for three crystals and 35% under the one measurement for a fourth, the gaps of 11 monolayers were on average a fifth narrower than tunnelling spectra give on a substrate (which itself narrows them), and the ionisation energies of three dichalcogenides were within 0.15 eV of the usual values on a substrate, so that with the narrow gaps their affinities came out 0.4 to 0.6 eV too large, while wide-gap BN's ionisation energy was 1.5 eV too small. Those tests were all without HSE06."}, "notes": ["The gap is called direct or indirect in the zone of the layer's magnetic cell.", "Here k is in the reciprocal vectors of the layer's cell.", "The layer's other figures leave out spin–orbit coupling.", "The free layer keeps the order of spins that it has within the crystal, and no other was tried.", "The shortest contact between the crystal's layers is F–F.", "The layer was relaxed with about 14 Å of vacuum between its images, keeping its symmetry, and wasn't tested for distortions or unstable vibrations. Its cell is converged to about 0.3% by its stress, with any steps made between relaxations in fixed cells.", "The space group and the ground state are the bulk crystal's, as are the sizes of the errors in the later notes, though their warnings about the method hold for the layer too.", "The remaining notes are on the crystal's structure and ground state.", "Without a U, the gap in r²SCAN+rVV10 of a compound with moments on an open d shell can be several times too narrow.", "r²SCAN+rVV10 can choose the wrong magnetic order, or give one to a crystal that really has none."], "caution": "Some of these results are doubtful; see the notes after them.", "values": {"exfoliation_energy_meV_per_Å2": 18.5, "exfoliation_energy_meV_per_atom": 29, "layer_band_gap_eV": 1.23, "layer_gap_is_direct": null, "layer_least_direct_gap_eV": 1.23, "layer_least_direct_gap_at": "k = (0, 0.5)", "layer_band_gap_hse06_eV": 4.72, "layer_band_gap_with_spin_orbit_eV": 1.23, "layer_ionisation_energy_eV": 9.36, "layer_electron_affinity_eV": 8.13, "layer_magnetic_order": "antiferromagnetic", "layer_thickness_between_outermost_nuclei_Å": 7.39, "layer_strain_when_freed_percent": {"least": -0.4, "greatest": 0.0}, "layer_spacing_in_the_crystal_Å": 8.18, "shortest_contact_between_layers_Å": 2.83}, "structure": {"free_layer": {"layer_group_in_its_standard_setting": "p-1", "cell": {"a": 5.409, "b": 8.627, "gamma": 94.47}, "columns": ["element", "x", "y", "height_Å", "moment_within_its_sphere_μB"], "atoms": [["Cu", 0.0, 0.0, 0.0, 0.8], ["Cu", 0.5, 0.5, 0.0, -0.8], ["Sb", 0.4468, 0.8299, -2.205, 0.0], ["Sb", 0.9468, 0.3299, -2.205, 0.0], ["Sb", 0.0532, 0.6701, 2.205, 0.0], ["Sb", 0.5532, 0.1701, 2.205, 0.0], ["F", 0.4249, 0.9543, -3.695, 0.0], ["F", 0.9249, 0.4543, -3.695, 0.0], ["F", 0.0934, 0.1701, -3.064, 0.0], ["F", 0.5934, 0.6701, -3.064, 0.0], ["F", 0.1262, 0.7349, -2.304, 0.0], ["F", 0.6262, 0.2349, -2.304, 0.0], ["F", 0.2575, 0.4323, -1.693, 0.0], ["F", 0.7575, 0.9323, -1.693, 0.0], ["F", 0.3058, 0.9829, -1.024, 0.04], ["F", 0.8058, 0.4829, -1.024, -0.04], ["F", 0.4884, 0.713, -0.511, -0.04], ["F", 0.9884, 0.213, -0.511, 0.04], ["F", 0.0116, 0.787, 0.511, 0.04], ["F", 0.5116, 0.287, 0.511, -0.04], ["F", 0.1942, 0.5171, 1.024, -0.04], ["F", 0.6942, 0.0171, 1.024, 0.04], ["F", 0.2425, 0.0677, 1.693, 0.0], ["F", 0.7425, 0.5677, 1.693, 0.0], ["F", 0.3738, 0.7651, 2.304, 0.0], ["F", 0.8738, 0.2651, 2.304, 0.0], ["F", 0.4066, 0.3299, 3.064, 0.0], ["F", 0.9066, 0.8299, 3.064, 0.0], ["F", 0.0751, 0.5457, 3.695, 0.0], ["F", 0.5751, 0.0457, 3.695, 0.0]], "relaxed_in": "r²SCAN+rVV10"}, "bulk_crystal": {"cell": {"a": 4.925, "b": 5.277, "c": 8.494, "alpha": 75.34, "beta": 88.61, "gamma": 63.9}, "sites": [["Cu", "1a", 0, 0, 0], ["Sb", "2i", 0.2257, 0.5126, 0.7313], ["F", "2i", 0.1914, 0.2591, 0.2783], ["F", "2i", 0.1915, 0.2524, 0.9382], ["F", "2i", 0.1945, 0.2552, 0.6271], ["F", "2i", 0.2644, 0.7372, 0.8751], ["F", "2i", 0.2952, 0.7491, 0.5501], ["F", "2i", 0.3502, 0.7251, 0.2062]], "relaxed_in": "r²SCAN+rVV10", "starting_structure": "a guess, made by putting other elements into another crystal's structure, and relaxing or resizing it with learned potentials"}}, "ground_state": {"method": "r²SCAN+rVV10", "program": "dft", "energy_above_hull_meV_per_atom": 0, "magnetic_order": "antiferromagnetic"}, "notes_on_the_results": {"notes": ["The layer's gap comes out indirect, with its valence top at Γ and its conduction bottom at k = (0, 0.5), but by under 0.1 eV, too little for the method to settle.", "In HSE06, by the DFT code, at the same positions and without spin–orbit coupling, the layer's gap is 4.72 eV. The crystal's gap in HSE06 is 4.72 eV.", "In the DFT code's r²SCAN+rVV10, the layer's gap is 1.23 eV with spin–orbit coupling and 1.23 eV without. The run with the coupling was started with the spins along the layer's normal.", "The cell given is the layer's magnetic one, with 2 times the area of its chemical cell."]}, "run_times": {"this_property": ["r²SCAN+rVV10 single point, 9 runs (30 atoms, spin-polarised): from 16 s (60 k-points) to 25 s (15 k-points, cell with vacuum) on 16 vCPUs (AMD EPYC), summing to 2.9 min.", "r²SCAN+rVV10 relaxation in a fixed cell, 5 runs (30 atoms, 15 k-points, spin-polarised, cell with vacuum): from 18 s to 29 s (both of those: 5 steps) on 16 vCPUs (AMD EPYC), summing to 2.1 min.", "r²SCAN+rVV10 single point with band energies, 5 runs (30 atoms, spin-polarised, cell with vacuum): from 27 s (8 k-points, bands at 11 k-points) to 78 s (15 k-points, bands at 63 k-points) on 16 vCPUs (AMD EPYC), summing to 4.0 min.", "HSE06 single point with band energies (30 atoms, 6 k-points, bands at 2 k-points, spin-polarised, cell with vacuum): 71 s on 32 vCPUs (AMD EPYC).", "HSE06 single point with band energies (30 atoms, 24 k-points, bands at 1 k-point, spin-polarised): 87 s on 16 vCPUs (AMD EPYC).", "r²SCAN+rVV10+SOC single point with band energies (30 atoms, 8 k-points, bands at 11 k-points, cell with vacuum): 5.5 min on 16 vCPUs (AMD EPYC).", "Together these used 4.9 vCPU-hours."]}}